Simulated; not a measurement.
{"formula": "Cs6Au2ICl3", "space_group": "C2/m", "property": "orbital make-up of the electronic states", "method": {"name": "r²SCAN+rVV10, with Löwdin's projections of the states", "program": "our DFT code", "known_error": "In our tests on 61 crystals, our DFT code and VASP agreed within 0.05 eV on a centre and 1 point on a share nine times in ten, but another choice of orbitals often changes a share by 10 to 60% of itself, and typically moves a centre by 0.1 eV, or by 0.3 for an early metal's d and 0.7 for a metal's p."}, "notes": ["Our DFT code projects the states on free atoms' orbitals, made orthogonal by Löwdin's method, and our own script averages over energy, so counts and shares are approximate.", "A shell's centre is the mean energy of the middle 80% of its filled states, over all its element's atoms, and its marks are the means around their 10% and 90% points. Its count includes its share of the bonds, so a formally empty shell has one too.", "Energies are from the valence-band top, and states are counted down to −12 eV, or −17 for Cs 5p, I 5p and Cl 3p. A shell may have gaps between its marks, so its centre is a mean and needn't be a level. Weight in a distant band can pull a mark far out, and the centre too.", "The shares of the highest filled and the lowest empty state are means over any states that are degenerate with them. Those within 0.3 eV can differ, since a flatter band nearby can outweigh that state.", "The empty d shell of Cs isn't projected on, so the other atoms' shares take in part of that weight.", "These states are calculated without spin–orbit coupling, which would split Au 5d, Cs 5p and I 5p.", "The remaining notes are on the crystal's structure and ground state.", "In our tests on compounds of Rh, Ir, Pd, Pt or Au with oxygen or a halogen, the gap in r²SCAN+rVV10 was typically 30 to 50% narrower than HSE06's, which may itself be too wide."], "caution": "Some of these results are doubtful; see the notes after them.", "values": {"filled_shells": {"Cs 5p": {"electrons_per_atom": 6.0, "centre_eV": -7.36, "lower_mark_eV": -7.5, "upper_mark_eV": -7.2}, "Au 5d": {"electrons_per_atom": 10.0, "centre_eV": -1.05, "lower_mark_eV": -1.1, "upper_mark_eV": -1.0}, "I 5p": {"electrons_per_atom": 5.7, "centre_eV": -0.89, "lower_mark_eV": -1.2, "upper_mark_eV": -0.7}, "Cl 3p": {"electrons_per_atom": 5.8, "centre_eV": -1.79, "lower_mark_eV": -1.9, "upper_mark_eV": -1.7}}, "shares_within_0.3_eV_of_the_valence_band_top_percent": {"I 5p": 2, "Cl 3p": 2, "Au 5d": 1, "the rest": 95}, "shares_within_0.3_eV_of_the_conduction_band_bottom_percent": {"Cl 3p": 2, "the rest": 98}, "shares_of_the_highest_filled_state_percent": {"Cl 3p": 2, "I 5p": 1, "Au 5d": 1, "the rest": 96}, "shares_of_the_lowest_empty_state_percent": {"I 5p": 1, "the rest": 98}}, "structure": {"cell": {"a": 22.015, "b": 5.022, "c": 10.119, "beta": 104.01}, "sites": [["Cs", "4i", 0.1639, 0, 0.5902], ["Cs", "4i", 0.1746, 0, 0.0805], ["Cs", "4i", 0.4987, 0, 0.2711], ["Au", "4i", 0.3319, 0, 0.6642], ["I", "2a", 0, 0, 0], ["Cl", "2c", 0, 0, 0.5], ["Cl", "4i", 0.3356, 0, 0.1681]], "relaxed_in": "r²SCAN+rVV10", "starting_structure": "a calculated one from the Alexandria database"}, "ground_state": {"method": "r²SCAN+rVV10", "program": "our DFT code", "energy_above_hull_meV_per_atom": 72, "magnetic_order": "none"}, "notes_on_the_results": {"notes": ["The highest energy at which Cs 5p holds most of the states is −7.12 eV, and the next band begins 5.10 eV above that.", "The rest of the states lies in shells that aren't named, such as most elements' outer s, or in no orbital, as between the atoms. At the valence-band top and conduction-band bottom it is so large that the named shells are a poor description. Most metals' empty p shells aren't projected on, so their neighbours' counts and shares take in part of that weight."]}, "run_times": {"this_property": ["Our DFT code, r²SCAN+rVV10 single point with density of states (12 atoms, 75 k-points, 864-point k-mesh for the density of states): 2.0 min on 16 vCPUs (Intel Xeon)."]}}